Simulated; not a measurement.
{"formula": "Ti2V2Ga3", "space_group": "Cmmm", "property": "relaxed structure and formation energy", "method": {"name": "r²SCAN", "program": "dft", "known_error": "On alloys and other crystals with few anions or none in our tests, it missed measured formation enthalpies by 0.05 eV per atom and volumes by 1.5% on average. Its competing phases and elements may have used any of our builds. Put on one zero, their energies agreed within 0.13 meV per atom in nine of ten, but about one magnetic run in fifty ended in another state."}, "notes": ["A learned potential took the relaxation's first steps, and DFT finished it. No distortion of lower symmetry was looked for, except any that an order of spins or orbitals brings, so the crystal may be unstable against one.", "The hull is built from a list of measured and predicted phases of these elements, in the same method. Most of those were relaxed by a learned potential and then loosely by DFT, which in a few left the potential's cell as it was.", "In our tests the cohesive energies of 22 transition metals missed by 0.4 eV per atom on average, and a compound carries its elements' errors in proportion.", "The states at the Fermi level are averaged over about 0.1 eV.", "A label such as Ga1 counts that element's sites, in the structure's order.", "The formation energy is relative to ω-Ti (lower in r²SCAN than its usual form), bcc V and α-Ga.", "Our list of phases has no other structure of this formula, so none was compared."], "caution": "Some of these results are doubtful; see the notes after them.", "values": {"formation_energy_eV_per_atom": -0.331, "energy_above_hull_meV_per_atom": 96, "cohesive_energy_eV_per_atom": 4.22, "band_gap_eV": 0.0, "states_at_fermi_level_per_eV_per_atom": 0.69, "unenhanced_sommerfeld_coefficient_mJ_per_K2_per_mol_of_atoms": 1.64, "density_g_per_cm3": 6.58, "volume_Å3_per_atom": 14.68, "magnetic_order": "ferromagnetic", "kind_of_order_is_decided_in_this_method": false, "net_moment_μB_per_formula_unit": 0.2, "dimensions_of_bonding": 3, "is_polar": false, "nearest_neighbours_Å": {"V–V": 2.47, "Ti–V": 2.61, "Ga–Ga": 2.66}, "neighbours": {"Ti": "1 V at 2.61 Å, 3 Ti (2 at 2.66 and 1 at 2.72 Å) and 8 Ga (4 at 2.82 and 4 at 2.89 Å) [cuboctahedron]", "V": "4 V (2 at 2.47 and 2 at 2.66 Å), 1 Ti at 2.61 Å and 6 Ga (4 at 2.71 and 2 at 2.79 Å)", "Ga1": "4 Ga (2 at 2.66 and 2 at 2.86 Å) and 8 Ti at 2.82 Å [cuboctahedron]", "Ga2": "3 Ga (2 at 2.66 and 1 at 2.86 Å), 6 V (4 at 2.71 and 2 at 2.79 Å) and 4 Ti at 2.89 Å"}, "lowest_mixture_of_other_formulas": [{"formula": "TiGa", "space_group": "P4/mmm", "share_of_atoms": 0.381, "formation_energy_eV_per_atom": -0.527, "structure_is_from": "the Materials Project"}, {"formula": "V3Ga", "space_group": "Fm-3m", "share_of_atoms": 0.381, "formation_energy_eV_per_atom": -0.278, "structure_is_from": "our own calculations"}, {"formula": "Ti2Ga3", "space_group": "P4/m", "share_of_atoms": 0.238, "formation_energy_eV_per_atom": -0.507, "structure_is_from": "the Materials Project"}], "energy_above_that_mixture_meV_per_atom": 96}, "structure": {"cell": {"a": 4.158, "b": 18.566, "c": 2.661}, "sites": [["Ti", "4i", 0, 0.0733, 0], ["V", "4i", 0, 0.2139, 0], ["Ga", "2c", 0.5, 0, 0.5], ["Ga", "4j", 0, 0.3457, 0.5]], "relaxed_in": "r²SCAN", "before_relaxation": {"source": "a calculated one from the Alexandria database", "space_group": "Cmmm", "cell": {"a": 4.178, "b": 18.703, "c": 2.674}, "sites": [["Ti", "4i", 0, 0.0736, 0], ["V", "4i", 0, 0.2139, 0], ["Ga", "2c", 0.5, 0, 0.5], ["Ga", "4j", 0, 0.3461, 0.5]]}}, "notes_on_the_results": {"notes": ["The magnetic order is undecided, since the lowest states are too close to rank with confidence. DFT often gives a metal weak moments that the real one lacks, so this one's may not be real."]}, "run_times": {"relaxation_and_ground_state": ["The learned potential PET-OMat, first guess at the structure, which DFT may not use (7 atoms): 7 s on 4 vCPUs (AMD EPYC).", "r²SCAN single point, 8 runs (7 atoms): from 11 s (480 k-points, light settings) to 40 s (480 k-points, spin-polarised, light settings) on 4 vCPUs (AMD EPYC), summing to 2.6 min.", "r²SCAN single point, 5 runs (spin-polarised): from 13 s (14 atoms, 240 k-points, light settings) to 22 s (14 atoms, 264 k-points, light settings) on 16 vCPUs (AMD EPYC), summing to 81 s.", "r²SCAN relaxation, 4 runs (7 atoms): from 11 s (864 k-points, 5 steps) to 20 s (864 k-points, spin-polarised, 4 steps) on 16 vCPUs (AMD EPYC), summing to 63 s.", "r²SCAN single point with band energies (7 atoms, 864 k-points, bands at 372 k-points, spin-polarised): 29 s on 16 vCPUs (AMD EPYC).", "Together these used 57 vCPU-minutes."]}}